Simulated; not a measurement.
{"formula": "SrBiRhO6", "space_group": "P-31c", "property": "magnetic moments under pressure", "method": {"name": "r²SCAN, from cells of slightly less and more volume with the shape and atoms relaxed, at 0 K", "program": "dft", "known_error": "In our tests of r²SCAN on three strongly magnetic metals, the net moment's fall with pressure was within 12% of the measured one in two of them, but three times too small in YFe₂, and in 29 crystals whose d ln m/d ln V was 1 or more, another meta-GGA found no magnetic order in half, and typically differed by a factor of two in the rest."}, "notes": ["The values leave out spin–orbit coupling.", "The remaining notes are on the crystal's structure and ground state.", "Without a U, r²SCAN can turn an insulating oxide or halide with moments into a metal.", "The magnetic orders were compared without spin–orbit coupling, which is strong on Rh, and can change which is lowest.", "r²SCAN can give a metal moments that are too large, or that the real one lacks, and can choose the wrong order."], "caution": "Some of these results are doubtful; see the notes after them.", "structure": {"cell": {"a": 5.396, "c": 10.642}, "sites": [["Sr", "2b", 0, 0, 0], ["Bi", "2c", "1/3", "2/3", 0.25], ["Rh", "2d", "2/3", "1/3", 0.25], ["O", "12i", 0.0254, 0.3832, 0.6458]], "relaxed_in": "r²SCAN", "starting_structure": "a calculated one from the Alexandria database"}, "values": {"log_moment_slope_with_log_volume": null, "hydrostatic_bulk_modulus_GPa": null}, "ground_state": {"method": "r²SCAN", "program": "dft", "energy_above_hull_meV_per_atom": 79, "magnetic_order": "antiferromagnetic", "kind_of_order_is_decided_in_this_method": false}, "notes_on_the_results": {"notes": ["Under pressure the cell's shape doesn't follow smoothly, so the numbers that follow may be far off, and don't count as results. With 2% less and more volume (steps of 0.02 in ln V), and the shape and atoms relaxed, in the same magnetic order, the pressure changes by +2.39 and −3.10 GPa, which is a bulk modulus of 137 GPa. Each 1% of volume changes a by 0.13% and c by 0.73%. The integral of the spin density's size, which is 0.23 μB per atom, changes by −0.24% when squeezed and by +0.37% when stretched, so d ln m/d ln V is 0.15.", "The remaining notes are on the crystal's structure and ground state.", "The magnetic order is undecided, since the lowest states are too close to rank with confidence.", "A distortion to a lower symmetry strains the crystal by up to 0.2%, which is averaged out in the structure that is given."]}, "run_times": {"this_property": ["r²SCAN relaxation in a fixed cell, 9 runs (18 atoms, 384 k-points, spin-polarised): from 1.8 min (7 steps) to 7.4 min (10 steps) on 16 vCPUs (AMD EPYC), summing to 38 min."]}}